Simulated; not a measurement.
{"material": "amorphous SiO₂/largely crystalline HfO₂ with an oxide layer of 75% Tb and 25% Ti", "family": "dipole layers between amorphous silica and largely crystalline hafnia", "design": {"dopant": "Ti", "codopant": "Tb", "share": 75}, "added_cations_1e14_per_cm2": {"Tb": 5.44, "Ti": 1.81}, "method": "Learned potentials made this structure. NEP89 quenched the two films, and PET-MAD relaxed them, and then, with every mass set to 25 u, melted the middle of the stack at 5000 K, held it at 3200 K for 4.5 ps, cooled it to 1400 K in 9 ps and then to 100 K, and relaxed it. r²SCAN in our DFT code at 500 eV (PAW, Γ point, dipole correction) then relaxed it for up to 12 steps, towards 0.12 eV/Å. Atoms tagged 0 stayed where the potentials put them, and those tagged 2 moved as one body. The undoped stacks' and crystalline oxides' values were calculated beforehand in our DFT code, with the same PAW files. A threshold shift is the vacuum step of a blank, which is the same stack with a layer of HfO₂, less this stack's. The learned potential is poor for open 4f shells, so it melted Y in place of Tb, and only the DFT relaxation tells the two apart. There Tb is trivalent, with its 4f electrons held in the core, so their levels are left out of the gap.", "check_against_measurements": "This method missed its check: for six elements, differences between mean shifts were 0.32 V off, where 0.25 was allowed and predicting no change gives 0.44. That supports a large change's direction, and not its size. The other quantities are unchecked. No measured shift was compared for Tb. Measured with Ti alone, in other stacks: about +0.25 V for 1 nm of its oxide (Maeng et al., Applied Physics Letters 96, 082905, 2010).", "limits": "There is no silicon channel, gate metal or fixed charge, and the layer was put at the interface by hand. The potentials have no explicit long-range electrostatics. PET-MAD's energies favour large dipoles more than r²SCAN's do, so it probably exaggerates differences between layers. The slab's free faces can set its gap. The melt's height is fixed by an assumed volume for each oxide, which the added thickness mostly repeats.", "note": "This is one small glass. Its step scatters from glass to glass by 0.6 to 1.2 V, depending on the layer, so only the mean of many is a prediction. A state's shares are as our DFT code divides it among the atoms, and another division would give other shares.", "caution": "Some of these results are doubtful; see the notes after them.", "zero_of_the_shifts": "The blank only adds HfO₂ to HfO₂, which should shift nothing, yet its vacuum step lies 0.26 ± 0.05 V from that of the stack with no layer, for an unknown cause. So the zero of these shifts is unsure by about that much, and those from the blank were mostly more negative than the measured ones. This layer's mean shift is negative from the blank and positive from the stack with no layer, so the calculation doesn't show which way it moves a threshold.", "threshold_shift_of_all_cells_V": {"mean": -0.257, "standard_error": 0.068, "cells": 128, "mean_from_the_stack_with_no_layer": 0.008}, "r2SCAN": {"vacuum_step_hafnia_less_silica_eV": -1.422, "slab_gap_eV": 3.663, "highest_filled_state_shares": {"Si": 0.0, "O": 0.95, "Hf": 0.05, "Ti": 0.0, "Tb": 0.0}, "lowest_empty_state_shares": {"Si": 0.02, "O": 0.2, "Hf": 0.0, "Ti": 0.77, "Tb": 0.01}, "threshold_shift_V": 0.174, "largest_force_left_eV_per_angstrom": 0.106, "dopants": {"Tb": {"effective_coordination_number": 5.38, "oxygen_bond_angstrom": 2.299, "share_of_its_oxygens_on_Si": 0.39, "share_of_its_oxygens_on_Hf": 0.57}, "Ti": {"effective_coordination_number": 4.39, "oxygen_bond_angstrom": 1.862, "share_of_its_oxygens_on_Si": 0.38, "share_of_its_oxygens_on_Hf": 0.12}}, "Si_O_Si_bridges": 41, "oxygens_on_one_Si": 14, "O_O_bonds": 0}, "structure_from_the_learned_potentials": {"cell_angstrom": [10.5, 10.5, 29.0], "elements": "Si O O O O O O Si O Si O O Si O Si Si O O O O O O O Si O Si Si Si O Si O O Si O Si O O O Si Si O O O O O O Si Si O O O O O O Si Si O O O O O Si Si O O O O Si O Si O Si Hf O O Hf O O Hf Hf Hf O O Hf O O Hf O O O O O O Hf Hf O O Hf O O O O O O O O Hf O O Hf O O Hf Hf O O Hf O O O O O O Hf O Hf O O O Hf O O O Hf Hf Hf Hf O O O O O Hf Hf O Ti Tb O O Tb O O O O Tb O O Tb Tb O O Ti O O Tb", "tags": "111010101010111010011001010101100011111010010110000111001101001101000001211112221112221121212212111211121112221221221211222121111212212121212222111111111111111111111", "positions_angstrom": [[0.277, 6.2, 11.857], [1.647, 8.514, 9.397], [6.392, 5.299, 13.187], [4.388, 4.452, 6.04], [3.891, 10.064, 14.116], [7.135, 4.186, 5.972], [2.257, 3.548, 11.439], [8.097, 5.47, 6.348], [4.863, 3.451, 11.122], [2.338, 1.19, 5.784], [6.437, 1.452, 9.785], [5.652, 2.505, 7.417], [5.679, 7.415, 9.593], [7.094, 6.588, 9.782], [0.79, 4.949, 14.692], [0.326, 8.301, 8.409], [6.058, 8.93, 10.055], [5.387, 7.601, 8.017], [7.51, 8.94, 6.951], [5.579, 10.346, 12.124], [2.037, 5.826, 15.296], [2.685, 3.723, 7.752], [7.8, 0.941, 7.541], [0.7, 3.39, 10.853], [9.202, 10.196, 5.395], [3.499, 2.576, 11.129], [0.176, 9.542, 5.727], [4.012, 10.377, 12.499], [9.549, 5.746, 5.647], [4.824, 8.999, 15.006], [9.493, 7.195, 11.729], [5.148, 8.707, 5.755], [6.307, 1.23, 8.189], [0.181, 9.492, 7.341], [1.746, 8.626, 11.018], [0.363, 9.392, 11.477], [9.547, 8.4, 9.413], [4.762, 7.463, 14.461], [7.351, 5.173, 9.073], [5.132, 10.328, 6.012], [10.172, 5.035, 15.871], [1.743, 5.409, 5.812], [5.978, 4.854, 8.254], [4.533, 6.748, 10.491], [0.517, 6.892, 7.619], [3.33, 1.876, 9.656], [2.492, 5.542, 16.835], [0.481, 6.482, 6.045], [0.49, 7.967, 5.259], [2.345, 2.781, 5.326], [3.814, 0.568, 5.466], [6.395, 7.857, 12.444], [0.22, 5.673, 13.378], [0.222, 4.972, 10.814], [2.765, 4.144, 6.182], [6.256, 7.944, 6.687], [7.632, 4.04, 10.2], [3.955, 6.129, 17.14], [8.501, 5.274, 7.923], [4.181, 4.024, 13.831], [6.557, 0.323, 5.349], [7.849, 10.387, 6.28], [6.574, 9.167, 11.555], [1.663, 7.102, 11.673], [1.267, 0.123, 5.154], [0.917, 2.732, 9.365], [5.297, 0.058, 7.637], [2.272, 2.344, 8.497], [1.971, 1.234, 7.368], [5.749, 4.013, 6.863], [7.004, 6.656, 6.068], [9.452, 8.673, 11.017], [10.019, 2.233, 23.41], [9.758, 4.123, 20.351], [2.717, 3.919, 17.022], [7.747, 5.638, 19.679], [4.437, 3.084, 19.126], [3.621, 3.982, 23.837], [2.178, 7.481, 22.315], [4.769, 5.73, 23.403], [8.213, 4.406, 16.534], [6.38, 9.437, 15.053], [6.241, 5.796, 18.415], [10.017, 5.732, 23.419], [6.019, 5.731, 21.818], [6.061, 0.48, 23.784], [9.73, 2.1, 20.095], [2.046, 4.138, 20.065], [8.869, 7.484, 23.846], [8.233, 6.584, 16.143], [8.872, 0.489, 23.845], [2.488, 0.55, 19.811], [8.87, 3.981, 23.84], [4.768, 9.228, 23.409], [1.01, 9.236, 19.569], [0.768, 9.226, 21.834], [9.222, 5.514, 18.339], [6.16, 2.161, 19.537], [6.854, 2.556, 12.8], [0.812, 3.984, 23.783], [8.817, 0.118, 17.517], [7.114, 3.028, 17.794], [7.211, 3.805, 20.273], [3.296, 9.229, 22.021], [4.077, 8.519, 19.152], [6.856, 8.705, 17.971], [10.006, 6.98, 16.909], [8.548, 2.234, 22.021], [0.812, 0.482, 23.784], [7.434, 7.483, 22.312], [0.435, 2.379, 18.588], [3.621, 7.48, 23.836], [10.02, 9.232, 23.421], [0.651, 5.476, 19.763], [8.547, 9.235, 22.034], [3.293, 5.731, 22.02], [8.253, 9.46, 19.131], [0.775, 2.231, 21.828], [1.297, 6.082, 17.799], [7.697, 0.815, 20.104], [0.767, 5.735, 21.832], [3.3, 2.23, 22.027], [6.062, 3.987, 23.784], [3.669, 10.243, 18.141], [3.621, 0.479, 23.84], [2.423, 2.5, 18.785], [1.184, 3.434, 14.4], [10.474, 8.384, 15.663], [10.078, 0.066, 19.976], [7.435, 0.484, 22.317], [1.518, 7.37, 20.184], [8.546, 5.734, 22.031], [6.061, 7.477, 23.78], [5.241, 7.586, 17.97], [7.432, 3.984, 22.312], [10.482, 10.243, 16.246], [4.768, 2.231, 23.416], [6.46, 4.824, 15.66], [6.022, 2.237, 21.833], [9.898, 8.278, 18.562], [0.811, 7.483, 23.793], [6.022, 9.227, 21.827], [2.183, 3.98, 22.311], [2.184, 0.48, 22.313], [7.781, 7.553, 20.212], [6.592, 2.808, 11.031], [9.964, 1.983, 13.896], [10.294, 2.52, 11.826], [9.022, 0.311, 14.922], [7.253, 0.881, 16.052], [3.06, 1.446, 17.179], [5.454, 0.646, 18.408], [3.049, 9.379, 11.638], [5.352, 2.377, 15.5], [7.015, 7.069, 14.367], [1.105, 0.92, 15.092], [8.181, 9.543, 11.509], [4.535, 6.1, 12.51], [5.07, 4.069, 17.226], [3.5, 1.425, 12.335], [1.573, 9.692, 17.706], [5.916, 3.676, 14.101], [4.3, 8.999, 16.569], [8.436, 2.916, 15.296], [2.96, 2.205, 15.069]]}, "structure_after_r2SCAN": {"cell_angstrom": [10.5, 10.5, 29.0], "elements": "Si O O O O O O Si O Si O O Si O Si Si O O O O O O O Si O Si Si Si O Si O O Si O Si O O O Si Si O O O O O O Si Si O O O O O O Si Si O O O O O Si Si O O O O Si O Si O Si Hf O O Hf O O Hf Hf Hf O O Hf O O Hf O O O O O O Hf Hf O O Hf O O O O O O O O Hf O O Hf O O Hf Hf O O Hf O O O O O O Hf O Hf O O O Hf O O O Hf Hf Hf Hf O O O O O Hf Hf O Ti Tb O O Tb O O O O Tb O O Tb Tb O O Ti O O Tb", "tags": "111010101010111010011001010101100011111010010110000111001101001101000001211112221112221121212212111211121112221221221211222121111212212121212222111111111111111111111", "positions_angstrom": [[0.305, 6.189, 11.806], [1.661, 8.524, 9.367], [6.405, 5.216, 12.984], [4.388, 4.452, 6.04], [3.967, 9.979, 14.031], [7.135, 4.186, 5.972], [2.25, 3.537, 11.396], [8.097, 5.47, 6.348], [4.865, 3.433, 11.098], [2.338, 1.19, 5.784], [6.438, 1.436, 9.781], [5.652, 2.505, 7.417], [5.687, 7.433, 9.587], [7.094, 6.593, 9.776], [0.939, 4.804, 14.539], [0.326, 8.301, 8.409], [6.098, 8.957, 9.996], [5.387, 7.601, 8.017], [7.51, 8.94, 6.951], [5.622, 10.353, 12.061], [2.204, 5.701, 15.082], [2.685, 3.723, 7.752], [7.8, 0.941, 7.541], [0.691, 3.415, 10.786], [9.202, 10.196, 5.395], [3.498, 2.566, 11.107], [0.176, 9.542, 5.727], [4.058, 10.348, 12.429], [9.549, 5.746, 5.647], [4.942, 8.897, 14.857], [9.521, 7.204, 11.768], [5.148, 8.707, 5.755], [6.307, 1.23, 8.189], [0.181, 9.492, 7.341], [1.778, 8.617, 10.983], [0.405, 9.391, 11.466], [9.565, 8.372, 9.429], [4.854, 7.362, 14.323], [7.352, 5.184, 9.065], [5.132, 10.328, 6.012], [10.375, 4.87, 15.762], [1.743, 5.409, 5.812], [5.978, 4.854, 8.254], [4.523, 6.779, 10.464], [0.517, 6.892, 7.619], [3.326, 1.852, 9.647], [2.675, 5.43, 16.624], [0.481, 6.482, 6.045], [0.49, 7.967, 5.259], [2.345, 2.781, 5.326], [3.814, 0.568, 5.466], [6.454, 7.84, 12.323], [0.285, 5.561, 13.282], [0.24, 5.004, 10.717], [2.765, 4.144, 6.182], [6.256, 7.944, 6.687], [7.666, 4.051, 10.179], [4.139, 6.019, 16.926], [8.501, 5.274, 7.923], [4.243, 3.946, 13.78], [6.557, 0.323, 5.349], [7.849, 10.387, 6.28], [6.624, 9.181, 11.492], [1.683, 7.096, 11.635], [1.267, 0.123, 5.154], [0.907, 2.731, 9.319], [5.297, 0.058, 7.637], [2.272, 2.344, 8.497], [1.971, 1.234, 7.368], [5.749, 4.013, 6.863], [7.004, 6.656, 6.068], [9.488, 8.675, 11.025], [10.224, 2.105, 23.189], [9.991, 3.982, 20.145], [2.893, 3.809, 16.836], [7.914, 5.524, 19.473], [4.641, 2.942, 18.952], [3.826, 3.853, 23.615], [2.384, 7.352, 22.094], [4.975, 5.602, 23.182], [8.401, 4.286, 16.34], [6.49, 9.338, 14.878], [6.435, 5.666, 18.19], [10.222, 5.604, 23.197], [6.224, 5.603, 21.597], [6.266, 0.352, 23.563], [9.927, 1.977, 19.886], [2.258, 4.03, 19.856], [9.075, 7.355, 23.624], [8.448, 6.446, 15.899], [9.078, 0.361, 23.623], [2.704, 0.442, 19.645], [9.076, 3.852, 23.619], [4.973, 9.099, 23.187], [1.169, 9.105, 19.366], [0.974, 9.097, 21.612], [9.401, 5.428, 18.163], [6.374, 2.044, 19.321], [6.916, 2.47, 12.702], [1.017, 3.855, 23.562], [8.995, 0.041, 17.368], [7.297, 2.915, 17.592], [7.447, 3.662, 20.051], [3.502, 9.101, 21.8], [4.335, 8.41, 18.992], [7.06, 8.568, 17.723], [10.191, 6.861, 16.71], [8.754, 2.105, 21.8], [1.018, 0.354, 23.562], [7.64, 7.354, 22.09], [0.648, 2.237, 18.387], [3.826, 7.352, 23.614], [10.225, 9.103, 23.199], [0.854, 5.356, 19.549], [8.753, 9.106, 21.813], [3.498, 5.602, 21.798], [8.415, 9.341, 18.929], [0.981, 2.103, 21.606], [1.492, 5.979, 17.592], [7.853, 0.664, 19.911], [0.972, 5.607, 21.61], [3.505, 2.101, 21.805], [6.267, 3.859, 23.562], [3.882, 10.132, 17.99], [3.827, 0.35, 23.618], [2.624, 2.37, 18.619], [1.327, 3.3, 14.225], [10.699, 8.262, 15.488], [10.258, -0.048, 19.796], [7.64, 0.355, 22.095], [1.717, 7.247, 19.966], [8.752, 5.605, 21.809], [6.266, 7.349, 23.558], [5.432, 7.466, 17.772], [7.637, 3.855, 22.09], [10.645, 10.114, 16.091], [4.973, 2.102, 23.194], [6.648, 4.721, 15.451], [6.227, 2.109, 21.612], [10.075, 8.186, 18.344], [1.016, 7.354, 23.572], [6.227, 9.098, 21.605], [2.388, 3.852, 22.089], [2.39, 0.351, 22.091], [7.95, 7.436, 19.994], [6.614, 2.816, 10.972], [10.108, 1.83, 13.752], [10.248, 2.55, 11.716], [9.166, 0.131, 14.776], [7.387, 0.758, 15.915], [3.279, 1.328, 17.024], [5.699, 0.532, 18.138], [3.098, 9.361, 11.566], [5.513, 2.29, 15.341], [7.139, 6.935, 14.167], [1.252, 0.795, 14.957], [8.226, 9.574, 11.475], [4.486, 6.017, 12.456], [5.242, 3.953, 17.036], [3.52, 1.399, 12.309], [1.784, 9.589, 17.539], [5.995, 3.597, 13.959], [4.452, 8.876, 16.423], [8.628, 2.771, 15.148], [3.111, 2.085, 14.916]]}, "notes_on_the_results": {"known_limit": "Where our DFT code holds a lanthanide's 4f shell in the core, it uses pslibrary's PAW files with an added f projector. That projector was set by agreement with VASP, so a repeat in VASP isn't wholly independent. "}, "run_times": ["melt and quench of 2 cells with the learned potential PET-MAD, 64 runs (165 atoms): 2,053 to 5,616 s each on 4 vCPUs (AMD EPYC, Intel Xeon).", "r²SCAN relaxation in our DFT code, 128 runs (165 atoms): 130 to 933 s each on 16 vCPUs (AMD EPYC, Intel Xeon).", "HSE06 single point in our DFT code, 4 runs (165 atoms): 661 to 766 s each on 16 vCPUs (AMD EPYC)."]}